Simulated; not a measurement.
{"formula": "Ni3Ir2", "space_group": "R-3m", "property": "magnetic ordering temperature, exchange couplings and magnons", "method": {"name": "r²SCAN linear response, with a classical Monte Carlo", "program": "The DFT code and UppASD 6.0.2"}, "notes": ["The spins are turned slightly, with all the electrons free to relax, and the energy is mapped on E = −Σ J e·e over pairs of unit vectors, so a positive J favours parallel spins.", "The Curie–Weiss temperature is much rougher than an ordering temperature, and can have the wrong sign where couplings compete.", "A coupling's neighbours are the number of such pairs that an atom of its first site has, on average.", "An element's sites are numbered as they come in the structure.", "The values leave out spin–orbit coupling.", "The remaining notes are on the crystal's structure and ground state.", "r²SCAN can give a metal moments that are too large, or that the real one lacks, and can choose the wrong order."], "caution": "Some of these results are doubtful; see the notes after them.", "values": {"curie_temperature_K": 648, "mean_field_temperature_K": 867, "curie_weiss_temperature_K": 840, "model_keeps_the_order": true, "magnon_bandwidth_meV": 815, "spin_wave_stiffness_meV_Å2": 606, "exchange_stiffness_pJ_per_m": 14, "mean_spins_with_what_they_induce_μB": {"Ni1": 0.9, "Ni2": 0.89, "Ir": 0.46}, "chief_couplings": [{"pair": "Ni2–Ni2", "distance_Å": 2.47, "neighbours": 3, "J_meV": 30.7}, {"pair": "Ni2–Ni2", "distance_Å": 2.63, "neighbours": 6, "J_meV": 19.7}, {"pair": "Ni2–Ir", "distance_Å": 2.59, "neighbours": 3, "J_meV": 13.3}, {"pair": "Ni1–Ir", "distance_Å": 2.6, "neighbours": 6, "J_meV": 14.5}, {"pair": "Ni1–Ni1", "distance_Å": 2.63, "neighbours": 6, "J_meV": 17.2}, {"pair": "Ir–Ir", "distance_Å": 2.63, "neighbours": 6, "J_meV": 3.3}, {"pair": "Ni1–Ni2", "distance_Å": 4.47, "neighbours": 6, "J_meV": 8.4}, {"pair": "Ni1–Ni2", "distance_Å": 5.19, "neighbours": 6, "J_meV": -5.8}]}, "structure": {"cell": {"a": 2.631, "c": 31.076}, "sites": [["Ni", "3a", 0, 0, 0], ["Ni", "6c", 0, 0, 0.1979], ["Ir", "6c", 0, 0, 0.4011]], "relaxed_in": "r²SCAN", "starting_structure": "a calculated one from the Alexandria database"}, "ground_state": {"method": "r²SCAN", "program": "dft", "energy_above_hull_meV_per_atom": 58, "magnetic_order": "ferromagnetic"}, "notes_on_the_results": {"notes": ["In this calculation it is a metal.", "All of one atom's couplings add up to: Ni1 +227, Ni2 +262, Ir +135 meV. The model fades them out between 12 and 24 Å, and each sum is of the faded ones, though the chief couplings are given whole.", "In the model this order is stable against every small turn, so no spiral, canting or other order lies lower.", "Moments this small change their size as they turn, which the model leaves out, so the temperatures may be wrong by a factor of two or more. Couplings that oppose this order cancel 31% of those that favour it. The Monte Carlo's figure is sensitive to errors in that share.", "The magnons are from linear spin-wave theory without anisotropy. Their stiffness is the geometric mean of three principal values that run from 560 to 710 meV Å². The higher magnons would be broadened by the electrons' spin flips. The model holds these small moments at a fixed size, so its magnons may be far off.", "The response is on a k-mesh of 1,600 points, with a smearing of 0.1 eV.", "A metal's distant couplings converge slowly. In our test on 142 metals of up to 16 atoms, by the force theorem, a k-mesh 1.5 times as fine, with the couplings faded out by 36 Å, changed the mean-field temperature by a median 1%. It changed those stiffnesses and magnon speeds that we would give as values by a median 3%, and one in ten by over 14%, and it reversed the order's stability against small turns in 9 of the metals."]}, "run_times": {"this_property": ["r²SCAN single point (5 atoms, 256 k-points, spin-polarised, light settings): 7 s on 4 vCPUs (AMD EPYC).", "r²SCAN single point with exchange couplings (5 atoms, 1,600 k-points, spin-polarised): 5.2 min on 8 vCPUs (Intel Xeon).", "UppASD, classical Heisenberg Monte Carlo temperature scan with the model's ground state and spin waves (5 spins and 11,640 couplings per cell, supercells of some thousands of spins): 20 min on 4 vCPUs (AMD EPYC).", "Together these used 2.0 vCPU-hours."]}}